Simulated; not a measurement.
{"formula": "La2NiPd3Al4", "space_group": "P-4m2", "property": "relaxed structure and formation energy", "method": {"name": "r²SCAN", "program": "dft", "known_error": "On alloys and other crystals with few anions or none in our tests, it missed measured formation enthalpies by 0.05 eV per atom and volumes by 1.5% on average. Its competing phases and elements may have used any of our builds. Put on one zero, their energies agreed within 0.13 meV per atom in nine of ten, but about one magnetic run in fifty ended in another state."}, "notes": ["A learned potential took the relaxation's first steps, and DFT finished it. No distortion of lower symmetry was looked for, except any that an order of spins or orbitals brings, so the crystal may be unstable against one.", "The hull is built from a list of measured and predicted phases of these elements, in the same method. Most of those were relaxed by a learned potential and then loosely by DFT, which in a few left the potential's cell as it was.", "In our tests the cohesive energies of 22 transition metals missed by 0.4 eV per atom on average, and a compound carries its elements' errors in proportion.", "The states at the Fermi level are averaged over about 0.1 eV.", "A label such as Pd1 counts that element's sites, in the structure's order.", "Our list of phases has no other structure of this formula, so none was compared."], "values": {"formation_energy_eV_per_atom": -0.789, "energy_above_hull_meV_per_atom": 50, "cohesive_energy_eV_per_atom": 4.71, "band_gap_eV": 0.0, "states_at_fermi_level_per_eV_per_atom": 0.71, "unenhanced_sommerfeld_coefficient_mJ_per_K2_per_mol_of_atoms": 1.67, "density_g_per_cm3": 6.58, "volume_Å3_per_atom": 19.28, "magnetic_order": "none", "dimensions_of_bonding": 3, "is_polar": false, "nearest_neighbours_Å": {"Ni–Al": 2.47, "Pd–Al": 2.47, "La–Ni": 3.26}, "neighbours": {"La": "2 Ni at 3.26 Å, 6 Pd (2 at 3.26 and 4 at 3.35 Å) and 9 Al (4 at 3.36, 4 at 3.39 and 1 at 3.55 Å)", "Ni": "4 Al at 2.47 Å, 4 Pd at 3.11 Å and 4 La at 3.26 Å", "Pd1": "4 Al at 2.47 Å, 4 Ni at 3.11 Å and 4 La at 3.26 Å", "Pd2": "5 Al (1 at 2.54 and 4 at 2.56 Å) and 4 La at 3.35 Å", "Al1 and Al2": "4 Pd at 2.56 Å, 4 Al at 3.11 Å and 4 La at 3.39 Å", "Al3": "2 Ni at 2.47 Å, 3 Pd (2 at 2.47 and 1 at 2.54 Å) and 5 La (4 at 3.36 and 1 at 3.55 Å)"}, "lowest_mixture_of_other_formulas": [{"formula": "La3Pd4Al4", "space_group": "Immm", "share_of_atoms": 0.629, "formation_energy_eV_per_atom": -0.875, "structure_is_from": "Alexandria"}, {"formula": "NiAl", "space_group": "Pm-3m", "share_of_atoms": 0.2, "formation_energy_eV_per_atom": -0.676, "structure_is_from": "the Materials Project"}, {"formula": "LaPd2Al3", "space_group": "P6/mmm", "share_of_atoms": 0.086, "formation_energy_eV_per_atom": -0.877, "structure_is_from": "the Materials Project"}, {"formula": "LaPd3Al2", "space_group": "Pnma", "share_of_atoms": 0.086, "formation_energy_eV_per_atom": -0.915, "structure_is_from": "OQMD"}], "energy_above_that_mixture_meV_per_atom": 50}, "structure": {"cell": {"a": 4.394, "c": 9.984}, "sites": [["La", "2g", 0, 0.5, 0.2418], ["Ni", "1a", 0, 0, 0], ["Pd", "1b", 0.5, 0.5, 0], ["Pd", "2g", 0, 0.5, 0.632], ["Al", "1c", 0.5, 0.5, 0.5], ["Al", "1d", 0, 0, 0.5], ["Al", "2g", 0, 0.5, 0.886]], "relaxed_in": "r²SCAN", "before_relaxation": {"source": "a calculated one from the Alexandria database", "space_group": "P-4m2", "cell": {"a": 4.437, "c": 9.936}, "sites": [["La", "2g", 0, 0.5, 0.2421], ["Ni", "1a", 0, 0, 0], ["Pd", "1b", 0.5, 0.5, 0], ["Pd", "2g", 0, 0.5, 0.6313], ["Al", "1c", 0.5, 0.5, 0.5], ["Al", "1d", 0, 0, 0.5], ["Al", "2g", 0, 0.5, 0.8863]]}}, "notes_on_the_results": {"notes": ["The formation energy is relative to double hcp La, ferromagnetic fcc Ni, fcc Pd (ferromagnetic in r²SCAN, unlike the real metal; the moments lower that metal by about 10 meV per Pd atom) and fcc Al.", "No lower state came from starting with parallel spins."]}, "run_times": {"relaxation_and_ground_state": ["The learned potential PET-OMat, first guess at the structure, which DFT may not use (10 atoms): 11 s on 4 vCPUs (AMD EPYC).", "r²SCAN single point, 5 runs (10 atoms): from 13 s (192 k-points, light settings) to 27 s (486 k-points) on 4 vCPUs (AMD EPYC), summing to 1.9 min.", "r²SCAN relaxation (10 atoms, 196 k-points, 5 steps): 26 s on 4 vCPUs (AMD EPYC).", "r²SCAN relaxation (10 atoms, 486 k-points, 5 steps): 18 s on 16 vCPUs (AMD EPYC).", "r²SCAN single point with band energies (10 atoms, 256 k-points, bands at 126 k-points): 15 s on 16 vCPUs (AMD EPYC).", "Together these used 19 vCPU-minutes."]}}